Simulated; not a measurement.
{"formula": "ThRuAl", "space_group": "Pnma", "property": "optical response and colour of a metal", "method": {"name": "r²SCAN", "program": "dft", "known_error": "In our tests on 21 metals, its reflectance near 633 nm missed the measured one by 4 percentage points in the median, but by 19 to 28 in copper, TiN and AuAl₂, and in an earlier test by 38 in VN."}, "notes": ["The spectrum is that of independent particles, without local fields or spin–orbit coupling. The free electrons' damping isn't calculated, but taken as 0.1 eV. The transitions between bands are smeared by 0.1 eV, and their lifetimes, which would smooth peaks and dips, are left out.", "A reflectance is a flat surface's at normal incidence, and the colour is that of its mirror reflection in daylight. They and ε are means over polarisations. The film is free-standing and has that mean ε, and the sunlight is AM1.5G. The sphere is far smaller than the wavelength, and a value for a range is a mean over photon energy.", "The lowest plasmon is taken as the first energy at which ε₁ rises through zero with an ε₂ under 2, or under 5 if that zero is sharp. The strongest peak of energy loss can lie far higher. Over 8 eV ε₁ often grazes zero, so the plasmon can be many eV wide, and another zero could have counted. Its energy hasn't been tested against measurement."], "values": {"unscreened_plasma_energy_of_free_electrons_eV": 3.48, "least_unscreened_plasma_energy_over_polarisations_eV": 2.07, "polarisation_of_plasmon_and_onset": "along b", "lowest_plasmon_eV": 15.31, "interband_onset_eV": null, "reflectance_percent": {"450 nm": 57, "550 nm": 56, "633 nm": 58, "650 nm": 59}, "permittivity_at_633_nm": {"ε1": 1.3, "ε2": 27}, "interband_ε2": {"0.5 eV": 65, "0.75 eV": 37, "1 eV": 32, "1.25 eV": 40, "1.5 eV": 37, "2 eV": 26, "3 eV": 20, "5 eV": 11}, "colour_CIELAB": {"L*": 80, "a*": 2, "b*": 0, "C*": 2}, "sunlight_absorbed_by_an_opaque_piece_percent": 40, "daylight_through_a_10_nm_film_percent": 18, "width_of_hyperbolic_range_eV": 0.0, "absorption_of_a_small_sphere_in_water_um2_per_um3": {"400 to 700 nm": 11, "700 to 1350 nm": 3.5}, "mean_interband_ε2_from_800_to_2500_nm": 39}, "structure": {"cell": {"a": 6.934, "b": 4.196, "c": 8.305}, "sites": [["Th", "4c", 0.0393, 0.25, 0.1819], ["Ru", "4c", 0.2538, 0.25, 0.8746], ["Al", "4c", 0.1258, 0.25, 0.5553]], "relaxed_in": "r²SCAN", "starting_structure": "a calculated one from the Alexandria database"}, "ground_state": {"method": "r²SCAN", "program": "dft", "energy_above_hull_meV_per_atom": 0, "magnetic_order": "none"}, "notes_on_the_results": {"notes": ["The free electrons' plasma energy is 3.48 eV (4.0 along a, 4.0 along b and 2.1 along c). The plasmon is given for light polarised along b, where the crystal conducts best. That polarisation's ε₁ first rises through zero at 1.03 eV, but with an ε₂ of 41 that is too damped to count as a plasmon. The lowest zero that is sharp, or has little loss, is the plasmon at 15.31 eV.", "For light polarised along b, the ε₂ of the transitions between bands is already over 1 at 0.3 eV, the lowest energy that is looked at, so no onset is given. A clear window, in which it stays under 1 just above the plasmon, is looked for only where the plasmon lies under 5 eV.", "At 633 nm, by axis, ε is −2.5 + 26i along a, −5.9 + 31i along b and 12 + 25i along c. Depending on the polarisation, it reflects 59% along a, 64% along b and 52% along c, a contrast of 11 points by the unrounded values.", "The absorption of a small sphere of it in water has no strong, clear peak between 0.5 and 5 eV, but rises to 50 μm² per μm³ by 5 eV. The sphere's plasmon needs ε₁ near −3.5 and a small ε₂.", "From 1.36 eV to 2.91 eV, ε₁ is negative for one polarisation and positive for another, and that is the widest of several such stretches. But to count as hyperbolic it has to be larger in size than ε₂ in both, and no such range is 0.05 eV wide. Within that stretch it comes nearest at 2.08 eV, where ε is −1.9 + 23i along a, −6.7 + 26i along b and 13 + 26i along c."]}, "run_times": {"this_property": ["r²SCAN single point with independent-particle optics (12 atoms, 270 k-points, 135-point k-mesh for the optics, 202 bands, k·p interpolation between the k-points): 4.6 min on 4 vCPUs (Intel Xeon)."]}}